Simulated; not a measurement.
{"formula": "Ho2Si4CN6", "space_group": "P2_1/c", "property": "point defect", "of": {"defect": "Ho vacancy", "site": ["Ho", "4e", 0.1707, 0.0669, 0.9057]}, "method": {"name": "HSE06 supercell at one k-point, with the atoms held where r²SCAN left them after a search in PBEsol, and corrected for its size", "program": "VASP 6.6.1, with our DFT code for the band gap and the permittivities, and pydefect 0.10.1 for the correction", "known_error": "This sort of defect wasn't checked systematically, but donors' levels deeper than 0.1 eV were 0.3 eV from measured ones on average, and anion vacancies' 0.5 eV; it binds localised holes less deeply than our study in r²SCAN, by up to 2 eV in the widest gaps."}, "notes": ["At a charge of −1 or above, the vacancy's holes can bond the anions around it in many ways. So further starting structures brought those anions together, or moved one towards the empty site. The most promising new structures, if any, were also relaxed in r²SCAN, and count where it finds them clearly lower. A still lower one isn't ruled out.", "Only the nearest neighbours are listed, so longer bonds may be left out.", "The remaining notes are on the crystal's structure and ground state.", "Ho is calculated as trivalent, with its 4f electrons held in the core, so their moment and levels are left out. Its PAW file is pslibrary's, regenerated with an added f projector that was set by agreement with VASP.", "The gap in r²SCAN is usually too narrow, but the 4f levels that are left out, above all Pr's and Tb's, can really lie inside a wide gap, and make the real one narrower still."], "caution": "Some of these results are doubtful; see the notes after them.", "structure": {"cell": {"a": 5.901, "b": 9.9, "c": 11.839, "beta": 119.6}, "sites": [["Ho", "4e", 0.1552, 0.0877, 0.4175], ["Ho", "4e", 0.1707, 0.0669, 0.9057], ["Si", "4e", 0.1786, 0.2269, 0.6589], ["Si", "4e", 0.2974, 0.7046, 0.8234], ["Si", "4e", 0.3354, 0.7124, 0.5792], ["Si", "4e", 0.4957, 0.521, 0.2502], ["C", "4e", 0.475, 0.7089, 0.247], ["N", "4e", 0.0056, 0.2099, 0.0014], ["N", "4e", 0.021, 0.2388, 0.2466], ["N", "4e", 0.2023, 0.0532, 0.6362], ["N", "4e", 0.2561, 0.5348, 0.7769], ["N", "4e", 0.4409, 0.5445, 0.6009], ["N", "4e", 0.4598, 0.7126, 0.9902]], "relaxed_in": "r²SCAN", "starting_structure": "a calculated one from the Materials Project"}, "values": {"host_band_gap_eV": 4.42, "stable_charges": [2, 1, -2, -3], "transition_levels": [{"charges": "+2/+1", "above_valence_band_eV": 0.54, "below_conduction_band_eV": 3.88}, {"charges": "+1/-2", "above_valence_band_eV": 0.71, "below_conduction_band_eV": 3.71}, {"charges": "-2/-3", "above_valence_band_eV": 1.57, "below_conduction_band_eV": 2.86}]}, "ground_state": {"method": "r²SCAN", "program": "our DFT code", "energy_above_hull_meV_per_atom": 0, "magnetic_order_without_4f_moments": "none"}, "notes_on_the_results": {"notes": ["Charges from +3 to −3 were calculated, in a supercell of 104 atoms whose images lie 11.5 Å apart. There, at one mean-value k-point, away from Γ, VASP relaxed 39 defect structures with PBEsol, and then, with r²SCAN, the best at each charge that the defect held. A relaxation stops, often at its first step in the second functional, once it is predicted to gain under 4 meV more in the first or 8 meV in the second, and that gain is counted. One that runs out of steps may have up to 50 meV left. The size correction (after Kumagai and Oba) uses a static permittivity of 14.0 to 18.9 by axis. Of two sites it is on the one that is lowest at a charge of −3, by 0.72 eV in PBEsol. Its other charges were started only there, and on another site its levels may differ.", "VASP then ran HSE06 on seven of the defect's structures and on the perfect cell, with the atoms held. Those are the states that were stable in r²SCAN or might become so, and the hybrid hasn't tested any other charge. The valence-band top is the perfect cell's highest level, moved by r²SCAN's step from its k-point to the true top, and the gap of 4.4 eV is HSE06's by our DFT code. The 4f electrons of Ho are held in the core, so any band edge, level or trapping that they would bring is left out.", "As the Fermi level rises through the gap, the defect's charge goes from +2 to +1, then −2, then −3. (+2/+1) lies 0.54 eV above the valence-band top and 3.88 eV below the conduction-band bottom. (+1/−2) lies 0.71 eV above the valence-band top and 3.71 eV below the conduction-band bottom. It takes more than one electron at once (negative U), and there the charge 0 lies 0.43 eV higher and −1 lies 0.45 eV higher. (−2/−3) lies 1.57 eV above the valence-band top and 2.86 eV below the conduction-band bottom.", "Counting from the valence-band top, the study from r²SCAN's energies, in the same gap, has (+2/−2) unsettled at 0.69 eV; (−2/−3) at 1.81 eV. That study's energy at a charge of −2 isn't plain r²SCAN's, whose self-interaction tends to spread a carrier. The trapped hole's energy is taken from its orbital, as calculated in the same structure without that carrier. Not all of that study's levels are settled.", "At a charge of −3, its 5 nearest N (at first 2.31 to 2.53 Å away) move by 0.1 to 0.6 Å outwards. At a charge of −2, with one unpaired electron and 57% of the atoms' spin on one N, its 5 nearest N (at first 2.31 to 2.53 Å away) move by 0.1 to 0.6 Å outwards. At a charge of +1, one N atom nearby moves 1.9 Å, and then has 1 N at 1.29 Å, while one other N atom moves 0.9 Å towards the site. At a charge of +2, with one unpaired electron and 64% of the atoms' spin on one N, one N atom nearby moves 1.9 Å, and then has 1 N at 1.28 Å.", "At a charge of +1, HSE06 leaves a force of 1.6 eV/Å, net of any in the perfect cell, on an atom, so that state might gain up to some tenths of an eV by relaxing. With self-interaction taken out, the study in r²SCAN traps a hole 1.81 eV from the valence-band top, at a charge of −2. Methods can differ by half an eV or more on such a carrier, even on one structure.", "HSE06 often makes so wide a gap too narrow, by a few tenths of an eV or, in the widest, by over 2 eV, so levels may lie further from one edge or both than is given, and one just inside the true gap may be missed."]}, "run_times": {"this_property": ["Our DFT code, r²SCAN single point (52 atoms, 16 k-points): 12 s on 16 vCPUs (Intel Xeon).", "Our DFT code, HSE06 single point with band energies (52 atoms, 8 k-points, bands at 2 k-points): 5.1 min on 16 vCPUs (Intel Xeon).", "Our DFT code, r²SCAN single point with band energies (52 atoms, 45 k-points, bands at 4 k-points): 22 s on 16 vCPUs (Intel Xeon).", "Our DFT code, r²SCAN DFPT Γ-point phonons, permittivity and Born charges with their ground state (52 atoms, 16 k-points, 72-point k-mesh for the field's response in a reduced basis): 91 min on 16 vCPUs (Intel Xeon).", "pydefect, finite-size charge corrections, 58 runs: 1 to 4 s each on 4 vCPUs, summing to 2.2 min.", "Its runs, timed or not, include those on the perfect crystal, and the semilocal search for the defect's structures."]}}